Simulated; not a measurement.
{"formula": "RuC4O4", "space_group": "Ibam", "property": "point defect", "of": {"defect": "Ru vacancy"}, "method": {"name": "r²SCAN+rVV10 supercell at one k-point, searched from several starting structures in PBEsol, corrected for its size, and set against HSE06's band edges", "program": "VASP 6.6.1, with our DFT code for the band edges and the permittivity, and pydefect 0.10.1 for the correction"}, "notes": ["Charges from +2 to −4 were calculated, in a supercell of 90 atoms whose images lie 11.6 Å apart. There, at one mean-value k-point, away from Γ, VASP relaxed 23 defect structures with PBEsol, and then, with r²SCAN+rVV10, the best at each charge that the defect held. A relaxation stops, often at its first step in the second functional, once it is predicted to gain under 4 meV more in the first or 8 meV in the second, and that gain is counted. One that runs out of steps may have up to 50 meV left. The size correction (after Kumagai and Oba) uses a static permittivity of 3.4 to 11.5 by axis.", "Each charge's spin was chosen at a k-point that splits degenerate levels, and in PBEsol unless another came close there, so a higher one may be the true one. Only the nearest neighbours are listed, so longer bonds may be left out.", "The remaining notes are on the crystal's structure and ground state.", "The gap in r²SCAN+rVV10 is typically 20 to 30% too narrow, by our tests."], "caution": "Some of these results are doubtful; see the notes after them.", "structure": {"cell": {"a": 6.768, "b": 13.975, "c": 5.726}, "sites": [["Ru", "4c", 0, 0, 0], ["C", "8j", 0.1211, 0.1257, 0], ["C", "8j", 0.2578, 0.9403, 0], ["O", "8j", 0.0904, 0.4045, 0], ["O", "8j", 0.1923, 0.1998, 0]], "relaxed_in": "r²SCAN+rVV10", "starting_structure": "a calculated one from the Materials Project"}, "values": {"stable_charges": null, "transition_levels": null, "formation_energy_with_fermi_level_at_valence_band_top_eV": null, "formation_energy_with_fermi_level_in_mid_gap_eV": null}, "ground_state": {"method": "r²SCAN+rVV10", "program": "our DFT code", "energy_above_hull_meV_per_atom": 230, "magnetic_order": "none"}, "notes_on_the_results": {"notes": ["The band edges are HSE06's, by our DFT code, 3.1 eV apart. Aligned by the mean electrostatic potential, HSE06's valence-band top lies 0.13 eV below r²SCAN+rVV10's, and its conduction-band bottom 0.53 eV above r²SCAN+rVV10's, whose gap is 2.45 eV with the supercell's settings. Unless it is said below, a deep level stays put while those edges move, so its depth changes by that edge's shift.", "The defect's levels aren't settled, since at a charge of −3 and −4 a run didn't finish or didn't settle.", "The study goes on without counting those runs of the defect, so none of the numbers below is settled. As the Fermi level rises through the gap, the defect's charge goes from +2 to +1, then 0, then −1. (+2/+1) lies 0.19 eV above the valence-band top and 2.92 eV below the conduction-band bottom. (+1/0) lies 0.52 eV above the valence-band top and 2.59 eV below the conduction-band bottom. (0/−1) lies 1.09 eV above the valence-band top and 2.02 eV below the conduction-band bottom.", "At a charge of 0, with two unpaired electrons and 65% of the atoms' spin on two Ru and four O, its 4 nearest C (at first 1.94 Å away) move about 0.85 Å inwards, and 4 atoms have between them formed 4 C–C bonds of 1.55 Å. At a charge of −1, with one unpaired electron and 76% of the atoms' spin on four O, its 4 nearest C (at first 1.94 Å away) move about 0.85 Å inwards, and 4 atoms have between them formed 4 C–C bonds of 1.54 Å. At a charge of +1, with one unpaired electron and 77% of the atoms' spin on four O, its 4 nearest C (at first 1.94 Å away) move about 0.85 Å inwards, and 4 atoms have between them formed 4 C–C bonds of 1.56 Å. At a charge of +2, one O atom nearby moves 1.4 Å towards the site, and then has 1 C at 1.14 Å, while 3 other O atoms move 0.9 to 1.4 Å.", "Formation energy, not settled: 3.04 eV with the Fermi level in mid-gap (2.79 eV at the valence-band top and 1.49 eV at the conduction-band bottom), under the conditions of growth that favour the defect most, with a chemical potential, counted from the element at 0 K, of 0.00 eV for Ru, in equilibrium with elemental Ru. These energies put the crystal 230 meV per atom above its competing phases of other formulas, so it is taken as level with them, which narrows the chemical potentials' range or fixes them.", "At a charge of 0 the defect can capture an electron from the conduction-band bottom, which frees 2.02 eV. Its luminescence isn't settled, since its levels aren't, so these numbers are only for information. The atoms then move, by 2.4 amu^½ Å in mass-weighted distance, and give 0.35 eV to phonons, so the emission peaks at 1.67 eV. Of that relaxation, 0.17 eV is the correction for the cell's size, mostly for the ions' polarisation beyond it. The motion and its forces are only those within the cell. By the forces that set off that motion, the phonons' mean energy is 100 meV, and so the Huang–Rhys factor is 3.5. That makes the band 0.44 eV wide at half its height in the cold, and 0.45 eV at 300 K. The two states' parabolas cross 2.0 eV up, which is the classical barrier to capture without light. Any error in HSE06's gap passes into these energies.", "At a charge of −3 and −4 at least one starting structure didn't settle, or rearranged the whole cell, and is left out. That near the valence-band top, and at so high a charge, (+2/+1) may not lie in the gap at all, given the error of the correction for the cell's size."], "on_the_method": {"known_error": "This sort of defect wasn't checked systematically, but donors' levels deeper than 0.1 eV were 0.4 eV from measured ones on average, and anion vacancies' 0.6 eV; formation energies were 0.5 eV off for Schottky and Frenkel pairs, nearly all in halides, and a like calculation of neutral oxygen vacancies was 0.8 eV off."}}, "run_times": {"this_property": ["Our DFT code, r²SCAN single point, 2 runs (18 atoms): 6 s (32 k-points) and 21 s (147 k-points) on 4 vCPUs.", "Our DFT code, r²SCAN single point with band energies (18 atoms, 32 k-points, bands at 62 k-points): 7 s on 16 vCPUs (AMD EPYC).", "Our DFT code, r²SCAN single point with band energies (18 atoms, 32 k-points, bands at 15 k-points): 20 s on 4 vCPUs (Intel Xeon).", "Our DFT code, HSE06 single point with band energies (18 atoms, 32 k-points, bands at 1 k-point): 43 s on 16 vCPUs (AMD EPYC).", "Our DFT code, r²SCAN single point with band energies (18 atoms, 75 k-points, bands at 4 k-points): 10 s on 4 vCPUs (Intel Xeon 6975P-C).", "Our DFT code, r²SCAN DFPT Γ-point phonons, permittivity and Born charges with their ground state (18 atoms, 72 k-points, further k-points of its own for the field's response): 41 s on 16 vCPUs (AMD EPYC).", "pydefect, finite-size charge corrections, 28 runs: 2 to 4 s each on 4 vCPUs, summing to 71 s.", "Its runs, timed or not, include those on the perfect crystal, and any on an element, but not those behind its hull of competing phases."]}}